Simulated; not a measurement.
{"molecule": "AlF3(NCMe)", "what": "The cross section and rate for the ionisation of (acetonitrile)trifluoroaluminium by electrons, with its polarisability, in the gas", "formula": "C2H3AlF3N", "ligands": {"NCMe": "acetonitrile"}, "about": "Each species is calculated as one molecule in vacuum, in its lowest form found. Molecules are chosen to fill series, and some have never been made.", "series": ["The ions of MF3(NCMe), in the gas", "The ions of Al(NCMe)X3, in the gas", "The ions of AlF3L (L neutral), in the gas"], "method": {"structure": "The lowest form found of the neutral, a singlet, from starts that the learned potential OrbMol-v2 proposed. It was relaxed in ωB97X-D3(BJ), in PySCF.", "cross_section": "The binary-encounter-Bethe (BEB) model of Kim and Rudd (Phys. Rev. A 50, 3954), a formula with no fitted constant, on the binding and kinetic energies of Hartree–Fock orbitals from PySCF 2.15.1. Those are in def2-TZVP. The level with the largest share (100%) of the orbital that ωB97X-D3(BJ)'s ion lacks is moved to ωB97M-V's vertical ionisation energy, as is any that lies above that, and the others keep Hartree–Fock's energies, which are often too deep. The rates depend strongly on those levels, so they're rougher than the peak. It's the total over all the ions that a collision gives, but leaves out excitation followed by autoionisation. Orbitals of like energies are listed together. Atoms beyond Ne have that basis uncontracted, and SBKJC core potentials, after Huo and Kim (Chem. Phys. Lett. 319, 576). Ionisation from those cores is left out.", "on_G₀W₀'s_levels": "The same sum, on ωB97X-D3(BJ)'s orbitals in that basis, with their binding energies from PySCF's G₀W₀ (density-fitted, by analytic continuation), and with no level moved. Each estimates a band of the photoelectron spectrum, without spin–orbit coupling, though beyond about 20 eV a real band often breaks up into satellites. Levels that DFT puts deeper than 40 eV only keep DFT's energies, and are marked so. A level's make-up is Löwdin's, in the free atoms' orbitals.", "dipole_and_polarisability": "ωB97M-V without its VV10 term, in PySCF, with all electrons in x2c-TZVPPall and diffuse functions. The polarisability is the electronic part alone, from the dipole in small static fields."}, "checks_against_measurements": ["On 13 measured peak cross sections of main-group molecules (etchants, CO2 and halides of Si, Ga, Ge and Sn), BEB on Hartree–Fock's levels is off by a mean of 1.54 Å² (20.6%), and it misses the limits that were set beforehand (20% in values, 50% in their differences, and 85% of those with the right sign). Its mean signed error is -9.8%, and its largest is 3.71 Å². Its differences between related molecules are 38% off, and 10 of the 11 that are clearly not zero have the right sign. On those 13, BEB on G₀W₀'s levels is off by 22.7%, and misses the limits too. On 7 more (alcohols, oxides of nitrogen and C2H2), which are too few to judge, the two are off by 12.5% and 20.6%, or 16.1% and 19.5% with a rough value for SiMe4.", "The rates, and the cross sections away from the peak, aren't checked.", "On 240 measured photoelectron bands up to 20 eV, of 50 small closed-shell molecules with no metal (matched in order), G₀W₀ is off by a mean of 0.24 eV (1.6%) and at most 1.0 eV, which passes the limit of 3% that was set beforehand. On 58 measured first bands of closed shells, many with heavy atoms, G₀W₀ is off by a mean of 0.15 eV (1.3%) and at most 0.5 eV, which passes the limit of 3% that was set beforehand. Radicals' aren't checked.", "On 16 measured polarisabilities (of hydrides, halides, three metallocenes and OsO4), ωB97M-V is off by a mean of 0.31 Å³ (3.6%), which passes the limit of 6% that was set beforehand, as do its trends. It had no case like this one, so this counts as unchecked."], "doubts": ["Some of these results are doubtful; see the notes after them."], "vertical_ionisation_energy_eV": {"ωB97M-V": 12.93, "PBE0-D3(BJ)": 12.44, "r²SCAN-D4": 11.88, "B2GP-PLYP-D3(BJ)": 13.12, "CCSD(T)": 13.62}, "Hartree–Fock_orbitals_[binding_eV,kinetic_eV,electrons]": [[15.1, 47.9, 4], [15.4, 85.4, 2, "moved to the ionisation energy"], [16.1, 77.7, 10], [17.1, 77.5, 4], [17.9, 72.7, 2], [18.8, 27.5, 4], [19.7, 43.7, 2], [21.5, 46.1, 2], [30.1, 38.6, 2], [36.1, 61.2, 2], [40.9, 103.9, 6], [309.1, 435.8, 4], [426.1, 601.9, 2], [713.4, 1013.4, 6]], "BEB_cross_section_Å²": {"15 eV": 0.0786, "20 eV": 1.39, "30 eV": 4.73, "50 eV": 8.26, "70 eV": 9.63, "100 eV": 10.1, "200 eV": 8.97, "500 eV": 5.74, "1000 eV": 3.61}, "its_peak": {"eV": 102, "Å²": 10.1}, "BEB_rate_coefficient_for_Maxwellian_electrons_m³_per_s": {"kT = 2 eV": {"value": 2.8e-17, "with_the_methods'_highest_and_lowest_ionisation_energies": [2.5e-17, 3.6e-17]}, "kT = 3 eV": {"value": 4.7e-16, "with_the_methods'_highest_and_lowest_ionisation_energies": [4.4e-16, 5.3e-16]}, "kT = 5 eV": {"value": 5.5e-15, "with_the_methods'_highest_and_lowest_ionisation_energies": [5.3e-15, 5.8e-15]}, "kT = 10 eV": {"value": 4.4e-14, "with_the_methods'_highest_and_lowest_ionisation_energies": [4.3e-14, 4.5e-14]}}, "on_G₀W₀'s_levels": {"G₀W₀_levels_[binding_eV,kinetic_eV,electrons,make-up]": [[13.5, 87.3, 2, "100% F 2p"], [13.9, 81.8, 4, "94% F 2p"], [14.3, 80.8, 6, "94% F 2p"], [15.0, 72.2, 4, "76% F 2p"], [15.3, 48.3, 4, "38% N 2p, 26% C 2p"], [16.1, 73.7, 2, "84% F 2p"], [17.9, 28.3, 4, "63% C 2p, 24% H 1s"], [18.1, 44.9, 2, "36% N 2p, 30% C 2p"], [19.7, 44.5, 2, "31% C 2p, 22% N 2p"], [26.9, 40.0, 2, "48% C 2s, 25% C 2p"], [31.3, 62.3, 2, "43% N 2s, 28% C 2s"], [35.2, 104.6, 6, "89% F 2s"], [282.9, 435.3, 4, "99% C 1s", "DFT's"], [394.6, 601.2, 2, "99% N 1s", "DFT's"], [671.7, 1012.9, 6, "100% F 1s", "DFT's"]], "BEB_cross_section_Å²": {"15 eV": 0.184, "20 eV": 2.12, "30 eV": 5.87, "50 eV": 9.71, "70 eV": 11.1, "100 eV": 11.5, "200 eV": 10.1, "500 eV": 6.39, "1000 eV": 4.0}, "its_peak": {"eV": 98, "Å²": 11.5}, "BEB_rate_coefficient_for_Maxwellian_electrons_m³_per_s": {"kT = 2 eV": 4.6e-17, "kT = 3 eV": 7.1e-16, "kT = 5 eV": 7.5e-15, "kT = 10 eV": 5.5e-14}, "agreement": "Its first level, at 13.55 eV, is 5% above ωB97M-V's vertical ionisation energy. Its peak is 14% above that on Hartree–Fock's levels, and its rate at kT = 3 eV is 52% above theirs."}, "in_ωB97M-V": {"dipole_moment_D": 9.86, "mean_polarisability_Å³": 7.46}, "atoms_in_ωB97X-D3(BJ)_Å": "Al 0.000 0.000 0.000; F 1.080 0.896 -0.887; F -0.049 0.296 1.632; F -1.444 -0.360 -0.734; C 2.055 -4.094 -0.074; C 1.399 -2.797 -0.049; N 0.886 -1.779 -0.029; H 2.004 -4.541 0.919; H 3.097 -3.962 -0.367; H 1.549 -4.738 -0.795", "notes_on_the_results": {"doubts": ["ωB97M-V is 0.69 eV from CCSD(T) for the vertical ionisation energy, so the main value is unsure."]}, "run_times": ["ωB97X-D3(BJ) relaxations of a neutral species, with its vibrations, and its single points in four functionals and with spin–orbit coupling, and its ions at that structure, its Hartree–Fock orbitals and its dipole in small fields, in PySCF (10 atoms): 562 s on 8 vCPUs (AMD EPYC).", "ωB97X-D3(BJ) single points of a neutral and its cation, with the neutral's Hartree–Fock orbitals and G0W0 levels, in PySCF (10 atoms): 58 s on 4 vCPUs (Intel Xeon)."]}